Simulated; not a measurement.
{"formula": "Ba8Pd2In", "space_group": "C2/m", "property": "electric field gradients and quadrupole couplings", "method": {"name": "r²SCAN", "program": "our DFT code", "known_error": "In our tests on 74 crystals, 83 quadrupole couplings of various elements lay typically 10% from the measured ones, and within 25% four times in five, though small ones can be far off."}, "notes": ["The gradients are for atoms at rest. Vzz is the tensor's principal value of largest size. A coupling is the size of eQVzz/h, for the isotope's tabulated quadrupole moment Q (Stone, IAEA, INDC(NDS)-0833, 2021). A site's number counts its element's sites in the structure's order.", "Spin–orbit coupling is left out, which can move the gradients at and beside In. In our tests it moved some heavy elements' by next to nothing, and Bi's in Bi₂Se₃ by over half.", "The gradient at Pd is what is left of large parts that cancel. In our repeats of gradients over 0.3 × 10²¹ V/m² that passed our other checks, our DFT code's and VASP's sizes differed by over a quarter at 3 of 36 sites of Pd and 12 of 55 of Pt."], "caution": "Some of these results are doubtful; see the notes after them.", "structure": {"cell": {"a": 10.963, "b": 14.637, "c": 6.138, "beta": 103.44}, "sites": [["Ba", "4g", 0, 0.2544, 0], ["Ba", "4i", 0.3682, 0, 0.2199], ["Ba", "8j", 0.1817, 0.1353, 0.5965], ["Pd", "4h", 0, 0.3149, 0.5], ["In", "2a", 0, 0, 0]], "relaxed_in": "r²SCAN", "starting_structure": "a calculated one from the Alexandria database"}, "values": {"sites": {"Ba1": {"Vzz_1e21_V_per_m2": -4.08, "asymmetry": 0.93, "isotope": "137Ba", "quadrupole_coupling_size_MHz": 23.3, "highest_NQR_line_MHz": 13.2}, "Ba2": {"Vzz_1e21_V_per_m2": 9.54, "asymmetry": 0.41, "isotope": "137Ba", "quadrupole_coupling_size_MHz": 54.4, "highest_NQR_line_MHz": 28.0}, "Ba3": {"Vzz_1e21_V_per_m2": -3.39, "asymmetry": 0.82, "isotope": "137Ba", "quadrupole_coupling_size_MHz": 19.4, "highest_NQR_line_MHz": 10.7}, "Pd": {"Vzz_1e21_V_per_m2": -8.54, "asymmetry": 0.09, "isotope": "105Pd", "quadrupole_coupling_size_MHz": 136, "highest_NQR_line_MHz": 40.8}, "In": {"Vzz_1e21_V_per_m2": -3.65, "asymmetry": 0.24, "Vzz_axis": "at 90° to its shortest bond (to Ba)", "isotope": "115In", "quadrupole_coupling_size_MHz": 68.1, "highest_NQR_line_MHz": 11.3}}}, "ground_state": {"method": "r²SCAN", "program": "our DFT code", "energy_above_hull_meV_per_atom": 100, "magnetic_order": "none"}, "notes_on_the_results": {"notes": ["By Löwdin's projections, In's p orbital along the axis of Vzz holds 0.84 electrons, and the two across it 0.76 each on average. These counts move charge from anions to cations, so they compare only between sites with like neighbours, and to about 0.03 electron. In our tests an imbalance of under 0.2 electron followed the gradient poorly.", "At Ba1, Ba2, Ba3 and Pd, a coarser mesh of k-points may change the gradient by up to a quarter, or by 0.04 × 10²¹ V/m² where it is small.", "Where the asymmetry is near 1, Vzz's sign and axis say little."]}, "run_times": {"this_property": ["Our DFT code, r²SCAN single point with electric field gradients, 2 runs (11 atoms): 16 s (200 k-points) and 25 s (441 k-points) on 16 vCPUs (AMD EPYC).", "Our DFT code, r²SCAN single point (11 atoms, 200 k-points): 25 s on 16 vCPUs (Intel Xeon).", "Together these used 18 vCPU-minutes."]}}